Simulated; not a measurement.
{"title": "Si₂H₆(g) → SiH₃* + SiH₃*, at an adatom and the nearest rest atom (bare In and bare In) on InN(0001)-2×2 with In adatoms", "sort": "dissociative adsorption", "process": "epitaxy on InN from the vapour, or its doping, pretreatment or contamination", "equation": "Si₂H₆(g) → SiH₃* + SiH₃*", "surface": "InN(0001)-2×2 with In adatoms: the face that ends in In, with one adatom over a second-layer atom (the T4 site) and one rest atom in each 2×2 unit. It is clean. The site is an adatom and the nearest rest atom (In and In), which are bare. In the equation, * marks a group on the surface.", "molecules": ["disilane"], "series": [{"series": "dissociative adsorption, as the reaction changes (crystal: InN; face: (0001)-2×2 with metal adatoms; cover of the other sites: none; at an adatom and the nearest rest atom (bare In and bare In))", "what_changes": "the reaction", "here": "Si₂H₆(g) → SiH₃* + SiH₃*"}, {"series": "dissociative adsorption, as the crystal changes (reaction: Si₂H₆(g) → SiH₃* + SiH₃*; face: (0001)-2×2 with metal adatoms; cover of the other sites: none; site: an adatom and the nearest rest atom)", "what_changes": "the crystal", "here": "InN, at an adatom and the nearest rest atom (bare In and bare In)"}, {"series": "dissociative adsorption, as the face changes (reaction: Si₂H₆(g) → SiH₃* + SiH₃*; crystal: InN; cover of the other sites: none)", "what_changes": "the face", "here": "(0001)-2×2 with metal adatoms, at an adatom and the nearest rest atom (bare In and bare In)"}], "method": {"slab": "The slab has 8 atomic layers, and was built at the bulk's r²SCAN+rVV10 lattice constants. Its lowest two layers are held, as is the underside's ending of H on three dangling bonds in four and BF₃ on the fourth. The top's reconstruction and cover were chosen, and weren't tested against others. For this record DFT relaxed all but the 45 held atoms of the slab's 120 (In₅₁B₃N₄₈H₉F₉), in a periodic cell of 12.25 by 12.25 Å at 120° (1.30 nm²) that is 30 Å high.", "dft": "Plane-wave PAW DFT in our DFT code, with a cutoff of 570 eV (around which the plane waves fade out), a 2×2 mesh of k-points shifted from Γ by 0.5 and 0.5 of a step, Gaussian smearing of 0.02 eV and a dipole correction. Each gas is one molecule in a box, at the same cutoff. Structures were converged on r²SCAN+rVV10's own forces, to 0.03 eV/Å unless a doubt says otherwise, by our optimiser, in which a learned potential only chooses the next point. Each energy is then a single point with a search for lower electronic states, magnetic ones included. The values in HSE06-D3(BJ), rev-vdW-DF2 and RPBE are such single points on r²SCAN+rVV10's structures, and not those methods' own minima or saddles. RPBE has no dispersion term, so can put a state that dispersion binds, as it does a large adsorbed molecule, far too high.", "search": "Paths were searched with the potential PET-MAD (PET-MAD-S 1.6, learned from r²SCAN without spin), with D3(BJ) added. From 2 choices of reacting atoms it relaxed 97 poses with the bonds half made, tried to climb from 6 of them to saddles, and drove the bonds from 10 other starts, and found 7 paths, repeats included. The choices were of these sorts: SiH₃ goes to the In adatom and SiH₃ to the In rest atom; SiH₃ goes to the In rest atom and SiH₃ to the In adatom. 3 of the lowest paths were then tried in DFT. The record gives one that runs downhill from the gas if there is one, and otherwise the lowest, preferring those without side reactions. Each saddle has a negative curvature in DFT, and was followed down on both sides. A lower path, or another reaction altogether, may exist. Any barrier between the gas and the path's start wasn't searched for in DFT.", "zero_point_terms": "They are harmonic, from the vibrations of 16 atoms at and around the reacting bonds, with all the others held. Each is for r²SCAN+rVV10's own states, and needn't suit a method whose value is between others.", "warnings": "The optimiser's points go through the program's interface for dynamics, which can warn of a trajectory's energy whenever the search jumps to an unrelated structure. A real change of electronic state at a given structure shows against its single point, and is then listed as a doubt."}, "known_errors": ["This sort of step missed our check against measurements. Against 3 measured activation energies of hydrides' and HCl's sticking on Si(001) and Ge(001), with zero-point terms added and the lowest of our mechanisms for each, r²SCAN+rVV10 was off by 0.33 eV on average (98% of their mean size), and too low in each. On the same structures the error was 0.26 eV (77%) in HSE06-D3(BJ), 0.21 eV (62%) in rev-vdW-DF2, 0.19 eV (57%) in RPBE. An apparent activation energy of sticking is only a rough measure of the saddle's energy from the gas.", "In 94 random steps of this kind, a second search with two to four times the tries found a path more than 0.1 eV lower, or one with no barrier, in 6, where barriers averaged 1.0 eV. Six slower ones hadn't ended, and neither search can find a mechanism that wasn't among its routes.", "On our structures, mostly of non-metals, VASP's single points repeated 133 of r²SCAN+rVV10's barriers to 0.008 eV on average (1% of their mean size), and 159 reaction energies to 0.012 eV (1%). A finer k-mesh moved such values by under 0.01 eV on average (under 1%), and by 0.17 eV at most.", "Energies are electronic ones, extrapolated to no smearing, with no zero-point, thermal or entropy terms and no spin–orbit coupling. They hold for this slab and coverage, and the slab's size wasn't varied for this case."], "doubts": ["Some of these results are doubtful; see the notes after them."], "reacting_bonds": {"site_and_mechanism": "SiH₃ goes to the In adatom and SiH₃ to the In rest atom", "bonds_to_form": ["Si121–In119", "Si122–In3"], "bonds_to_break": ["Si121–Si122"]}, "outcome": "Two saddles were found on the path.", "values": [{"quantity": "barrier", "definition": "The energy of saddle 1 less that of the path's start. It's the path's largest rise from a minimum to a later saddle.", "eV": {"r²SCAN+rVV10": 1.06, "HSE06-D3(BJ)": 1.11, "rev-vdW-DF2": 0.99, "RPBE": 0.94}, "agreement": "The slab's 3 methods with dispersion span 0.12 eV, or 11% of r²SCAN+rVV10's value.", "zero_point_term_to_add_eV": {"r²SCAN+rVV10": -0.11}}, {"quantity": "saddle's energy from the gas", "definition": "The energy of saddle 1 less that of the reactants apart. It's negative where the saddle lies below the gas's level.", "eV": {"r²SCAN+rVV10": 0.42, "HSE06-D3(BJ)": 0.28, "rev-vdW-DF2": 0.5, "RPBE": 1.06}, "agreement": "The slab's 3 methods with dispersion agree on the sign, and span 0.22 eV, or 52% of r²SCAN+rVV10's value. RPBE, without dispersion, has the same sign as r²SCAN+rVV10.", "zero_point_term_to_add_eV": {"r²SCAN+rVV10": -0.1}}, {"quantity": "reverse barrier", "definition": "The energy of saddle 1 less that of the path's end. It's the largest such rise on the way back from the path's end.", "eV": {"r²SCAN+rVV10": 1.28, "HSE06-D3(BJ)": 1.45, "rev-vdW-DF2": 1.17, "RPBE": 1.25}, "agreement": "The slab's 3 methods with dispersion span 0.28 eV, or 22% of r²SCAN+rVV10's value.", "zero_point_term_to_add_eV": {"r²SCAN+rVV10": -0.07}}, {"quantity": "largest rise", "definition": "Each method's own largest rise from one state to a later one, between the reactants and the products, among the states that it calculated. In r²SCAN+rVV10 it's from the path's start to saddle 1.", "eV": {"r²SCAN+rVV10": 1.06, "HSE06-D3(BJ)": 1.11, "rev-vdW-DF2": 0.99, "RPBE": 1.06}, "agreement": "The slab's 3 methods with dispersion span 0.12 eV, or 11% of r²SCAN+rVV10's value.", "zero_point_term_to_add_eV": {"r²SCAN+rVV10": -0.11}}, {"quantity": "adsorption energy", "definition": "The energy of the path's start less that of the reactants apart. It's negative where the gas binds, before it reacts. Only places near the reacting sites were searched.", "eV": {"r²SCAN+rVV10": -0.64, "HSE06-D3(BJ)": -0.82, "rev-vdW-DF2": -0.49, "RPBE": 0.12}, "agreement": "The slab's 3 methods with dispersion agree on the sign, and span 0.33 eV, or 52% of r²SCAN+rVV10's value. RPBE, without dispersion, has the opposite sign to r²SCAN+rVV10.", "zero_point_term_to_add_eV": {"r²SCAN+rVV10": 0.01}}, {"quantity": "reaction energy", "definition": "The energy of the path's end less that of the reactants apart. It's negative where the step releases energy. The product is the minimum in which this path ends, and may not be the lowest.", "eV": null}], "rate_constants": {"about": "log₁₀ of rates in s⁻¹ over one saddle at one site, by harmonic transition-state theory. Each takes its method's energies, and r²SCAN+rVV10's quantum vibrations of the atoms that the zero-point terms cover, with those under 50 cm⁻¹ raised to that. The spread is that of the methods with dispersion. It isn't the whole error, since tunnelling, other paths, anharmonic motion and the other atoms' entropy are left out. None is given where a barrier is too low for the theory, or from a molecule that the method binds by under 3kT. They haven't been checked against measurements, and aren't rates of growth or etching.", "tables": [{"of": "From the gas over saddle 1. It's for a free site and an ideal gas at 1 Torr, and holds while adsorbed molecules mostly desorb again. None is given where they would mostly fill the site.", "rates": [{"celsius": 400, "log10_per_second": {"r²SCAN+rVV10": -0.7, "HSE06-D3(BJ)": 0.3, "rev-vdW-DF2": -1.3, "RPBE": -5.5}, "spread_in_decades": 1.6}, {"celsius": 550, "log10_per_second": {"r²SCAN+rVV10": -0.1, "HSE06-D3(BJ)": 0.8, "rev-vdW-DF2": -0.5, "RPBE": -4.0}, "spread_in_decades": 1.3}, {"celsius": 700, "log10_per_second": {"r²SCAN+rVV10": 0.4, "HSE06-D3(BJ)": 1.1, "rev-vdW-DF2": 0.0, "RPBE": -2.9}, "spread_in_decades": 1.1}]}, {"of": "From the path's start over saddle 1. The molecule can desorb instead, so this doesn't rank gases by how readily they react.", "rates": [{"celsius": 400, "log10_per_second": {"r²SCAN+rVV10": 5.2, "HSE06-D3(BJ)": 4.8, "rev-vdW-DF2": 5.7, "RPBE": null}, "spread_in_decades": 0.9}, {"celsius": 550, "log10_per_second": {"r²SCAN+rVV10": 6.5, "HSE06-D3(BJ)": 6.2, "rev-vdW-DF2": 6.9, "RPBE": null}, "spread_in_decades": 0.7}, {"celsius": 700, "log10_per_second": {"r²SCAN+rVV10": 7.4, "HSE06-D3(BJ)": 7.2, "rev-vdW-DF2": 7.8, "RPBE": null}, "spread_in_decades": 0.6}]}, {"of": "Backwards from the path's end over saddle 1.", "rates": [{"celsius": 400, "log10_per_second": {"r²SCAN+rVV10": 3.5, "HSE06-D3(BJ)": 2.2, "rev-vdW-DF2": 4.3, "RPBE": 3.7}, "spread_in_decades": 2.1}, {"celsius": 550, "log10_per_second": {"r²SCAN+rVV10": 5.2, "HSE06-D3(BJ)": 4.1, "rev-vdW-DF2": 5.8, "RPBE": 5.4}, "spread_in_decades": 1.7}, {"celsius": 700, "log10_per_second": {"r²SCAN+rVV10": 6.3, "HSE06-D3(BJ)": 5.5, "rev-vdW-DF2": 6.9, "RPBE": 6.5}, "spread_in_decades": 1.4}]}]}, "notes": ["In HSE06-D3(BJ) the total moment of 4 of the states doesn't fit the number of electrons, since levels are partly filled over the k-points. A state with a gap may lie lower in that method.", "In rev-vdW-DF2 the atoms' moments differ much from r²SCAN+rVV10's in the surface before the step.", "In RPBE the atoms' moments differ much from r²SCAN+rVV10's in the surface before the step."], "states": {"about": "All of these are r²SCAN+rVV10's, unless a key names another method. An atom's number is its place in the cell, and a bonded neighbour is any atom within about 1.3 times the sum of the covalent radii, which at a saddle can be a mere contact. Energies count from the surface before the step, with any arriving gas far away. An imaginary wavenumber is from DFT's curvature along a direction that the optimiser's model gave, so its size is a lower limit. Stiff vibrations are the harmonic ones above 1300 cm⁻¹, of the atoms around the reacting bonds alone. Bader's charges are left out where their basins were doubtful, and on a slab with covalent bonds between like atoms, where their signs can mislead. Löwdin's are on another scale, and are too positive by the electrons that their orbitals miss, as their mean shows. Atoms' moments are Hirshfeld's. A slab's gap and edges are those of the whole thin slab at its k-points, surface states and underside included, so they aren't the material's own. Those points omit Γ, so they can overstate even the slab's gap, and serve only to compare states. Where a molecule has no bound empty level, its LUMO is a state of its box. The dipole is the whole cell's, and is positive where its positive end is on top.", "in_order": [{"state": "the surface before the step", "is": "a minimum", "bonded_neighbours_Å": {"In3": "N17 2.11, N15 2.11, N13 2.11", "In119": "In1 2.82, In4 2.84, In6 2.84"}, "bader_charges_e": {"In3": 1.45, "In119": 0.04}, "loewdin_charges_e": {"In3": 0.98, "In119": -0.01, "mean of all atoms": 0.02}, "gap_eV": {"r²SCAN+rVV10": 0.1, "HSE06-D3(BJ)": 0.28}, "band_edges_from_the_vacuum_eV": {"r²SCAN+rVV10": {"highest_filled": -4.46, "lowest_empty": -4.36}, "HSE06-D3(BJ)": {"highest_filled": -4.49, "lowest_empty": -4.21}}, "dipole_e_Å": 1.6}, {"state": "the arriving gas", "is": "a molecule of Si₂H₆", "lengths_Å": {"Si121–Si122": 2.33}, "stiff_vibrations_per_cm": [2209, 2215, 2216, 2217, 2226, 2226], "bonded_neighbours_Å": {"Si121": "H127 1.48, H126 1.48, H128 1.48, Si122 2.33", "Si122": "H125 1.48, H123 1.48, H124 1.48, Si121 2.33"}, "loewdin_charges_e": {"Si121": 0.4, "Si122": 0.4, "mean of all atoms": 0.05}, "homo_lumo_gap_eV": {"r²SCAN+rVV10": 7.19, "HSE06-D3(BJ)": 7.45}}, {"state": "the path's start", "is": "a minimum", "energy_eV": -0.64, "lengths_Å": {"Si121–In119": 3.76, "Si122–In3": 3.65, "Si121–Si122": 2.34}, "stiff_vibrations_per_cm": [2105, 2178, 2188, 2211, 2221, 2240], "bonded_neighbours_Å": {"In3": "N13 2.11, N15 2.11, N17 2.13, H124 2.17", "In119": "In4 2.82, In6 2.83, In1 2.83", "Si121": "H126 1.48, H127 1.49, H128 1.49, Si122 2.34", "Si122": "H125 1.48, H123 1.48, H124 1.51, Si121 2.34"}, "loewdin_charges_e": {"In3": 0.93, "In119": -0.08, "Si121": 0.41, "Si122": 0.43, "mean of all atoms": 0.02}, "moments_muB": {"cell": 1.0, "In120": 0.3, "In7": 0.24, "In9": 0.13}, "gap_eV": {"r²SCAN+rVV10": 0.0, "HSE06-D3(BJ)": 0.0}, "dipole_e_Å": 1.83, "other_bonds_since_the_reactants": "In3–H124 formed"}, {"state": "saddle 1", "is": "a saddle", "energy_eV": 0.42, "lengths_Å": {"Si121–In119": 2.71, "Si122–In3": 3.83, "Si121–Si122": 2.66}, "angles_deg": {"Si122–Si121–In119": 90, "Si121–Si122–In3": 116}, "imaginary_wavenumber_per_cm": 351, "stiff_vibrations_per_cm": [1818, 1924, 1938, 1960, 2147, 2180], "bonded_neighbours_Å": {"In3": "N13 2.11, N15 2.12, N17 2.13", "In119": "Si121 2.71, In1 2.84, In4 2.91, In6 3.02", "Si121": "H128 1.49, H126 1.49, H127 1.53, Si122 2.66, In119 2.71", "Si122": "H123 1.53, H124 1.53, H125 1.55, Si121 2.66"}, "bader_charges_e": {"In3": 1.47, "In119": 0.07, "Si121": 1.88, "Si122": 1.75, "sum over the atoms from the gas": -0.45}, "loewdin_charges_e": {"In3": 0.95, "In119": -0.05, "Si121": 0.26, "Si122": 0.35, "mean of all atoms": 0.02}, "moments_muB": {"cell": 1.0, "In6": 0.25, "In119": 0.17}, "gap_eV": {"r²SCAN+rVV10": 0.0, "HSE06-D3(BJ)": 0.0}, "dipole_e_Å": 1.56}, {"state": "intermediate 1", "is": "a minimum", "energy_eV": -0.2, "lengths_Å": {"Si121–In119": 2.58, "Si122–In3": 3.88, "Si121–Si122": 4.22}, "other_bonds_since_the_reactants": "In7–Si122, In7–H123 and In120–H125 formed, and In7–In120 parted"}, {"state": "saddle 2", "is": "a saddle", "energy_eV": -0.07, "lengths_Å": {"Si121–In119": 2.58, "Si122–In3": 3.35, "Si121–Si122": 4.5}, "angles_deg": {"Si122–Si121–In119": 76, "Si121–Si122–In3": 106}, "imaginary_wavenumber_per_cm": 127, "stiff_vibrations_per_cm": [1843, 1879, 1918, 2180, 2188, 2191], "bonded_neighbours_Å": {"In3": "N13 2.12, N15 2.12, N17 2.14", "In119": "Si121 2.58, In1 2.83, In4 2.84, In6 3.26", "Si121": "H126 1.49, H127 1.49, H128 1.49, In119 2.58", "Si122": "H124 1.54, H123 1.55, H125 1.55, In7 3.07"}, "bader_charges_e": {"In3": 1.45, "In119": 0.09, "Si121": 1.95, "Si122": 1.52, "sum over the atoms from the gas": -0.67}, "loewdin_charges_e": {"In3": 0.9, "In119": -0.04, "Si121": 0.32, "Si122": 0.16, "mean of all atoms": 0.02}, "moments_muB": {"cell": 1.0, "In6": 0.3, "In119": 0.23, "N16": 0.12}, "gap_eV": {"r²SCAN+rVV10": 0.0, "HSE06-D3(BJ)": 0.0}, "dipole_e_Å": 1.56, "other_bonds_since_the_reactants": "In7–Si122 formed, and In7–In120 parted"}, {"state": "the path's end", "is": "a minimum", "energy_eV": -0.86, "lengths_Å": {"Si121–In119": 2.58, "Si122–In3": 2.62, "Si121–Si122": 4.61}, "stiff_vibrations_per_cm": [1745, 2154, 2174, 2182, 2191, 2195], "bonded_neighbours_Å": {"In3": "N13 2.16, N15 2.18, N17 2.22, Si122 2.62", "In119": "Si121 2.58, In4 2.83, In1 2.84, In6 3.30", "Si121": "H126 1.49, H128 1.49, H127 1.49, In119 2.58", "Si122": "H125 1.49, H123 1.49, H124 1.56, In3 2.62"}, "bader_charges_e": {"In3": 1.28, "In119": 0.08, "Si121": 1.95, "Si122": 1.75, "sum over the atoms from the gas": -0.45}, "loewdin_charges_e": {"In3": 0.71, "In119": -0.05, "Si121": 0.31, "Si122": 0.3, "mean of all atoms": 0.02}, "moments_muB": {"cell": 1.0, "In6": 0.31, "In119": 0.23, "N16": 0.11}, "gap_eV": {"r²SCAN+rVV10": 0.0, "HSE06-D3(BJ)": 0.0}, "dipole_e_Å": 1.57, "other_bonds_since_the_reactants": "In7–In120 parted"}]}, "structures": {"about": "Positions in Å of the reacting groups and the atoms that hold them, with the vacuum along +z. The slab is periodic in its plane, so two bonded atoms may be printed a cell apart. The minima and saddles are r²SCAN+rVV10's.", "the path's start": "In1 4.08 0.02 17.45; In3 1.02 1.74 17.01; In4 7.14 1.77 17.41; In6 4.09 3.53 17.45; In7 1.00 5.32 17.23; N13 2.07 -0.04 16.59; N15 -1.05 1.75 16.58; N17 2.05 3.56 16.61; In119 5.14 1.77 19.40; Si121 2.57 0.33 21.74; Si122 1.14 1.84 20.66; H123 1.56 3.26 20.84; H124 1.15 1.60 19.17; H125 -0.27 1.68 21.08; H126 2.66 -0.96 21.01; H127 3.92 0.92 21.90; H128 2.01 0.10 23.11", "saddle 1": "In1 4.08 0.03 17.47; In3 1.03 1.76 17.02; In4 7.05 1.80 17.47; In6 4.13 3.49 17.21; In7 1.01 5.28 17.18; N13 2.07 -0.03 16.60; N15 -1.05 1.76 16.60; N17 2.07 3.54 16.51; In119 4.99 1.76 19.52; Si121 3.78 2.79 21.72; Si122 1.86 3.79 20.16; H123 2.23 4.87 19.16; H124 1.29 2.69 19.27; H125 0.56 4.40 20.74; H126 2.66 2.16 22.48; H127 4.95 1.99 22.28; H128 4.07 4.16 22.24", "saddle 2": "In1 4.11 0.07 17.49; In3 1.04 1.75 17.09; In4 7.07 1.78 17.48; In6 4.15 3.45 17.27; In7 1.01 5.28 17.12; N13 2.09 -0.03 16.64; N15 -1.02 1.76 16.61; N17 2.09 3.53 16.54; In119 5.26 1.51 19.65; Si121 4.90 2.45 22.02; Si122 1.23 3.76 19.77; H123 1.93 5.01 19.19; H124 0.14 3.73 18.68; H125 0.27 4.51 20.72; H126 3.51 2.94 22.23; H127 5.17 1.42 23.06; H128 5.82 3.59 22.29", "the path's end": "In1 4.09 0.08 17.49; In3 1.01 1.76 17.39; In4 7.07 1.78 17.47; In6 4.15 3.45 17.26; In7 1.03 5.27 16.96; N13 2.05 0.01 16.66; N15 -1.01 1.73 16.58; N17 2.09 3.50 16.55; In119 5.28 1.48 19.65; Si121 4.86 2.27 22.07; Si122 0.96 2.97 19.72; H123 2.29 3.28 20.32; H124 0.55 4.42 19.27; H125 0.02 2.69 20.84; H126 3.50 1.89 22.56; H127 5.85 1.67 23.01; H128 4.98 3.75 22.18"}, "notes_on_the_results": {"doubts": ["In the path's start the surface's own atoms have moments of 1.0 μB in all, which the surface before the step lacks. The values include that change.", "Another proposed path, which might be lower, came to nothing in DFT. It reacted in another way first.", "In the path's start, saddle 1, intermediate 1, saddle 2 and the path's end the total moment doesn't fit the number of electrons, since levels are partly filled. That is no true spin state of one reacting site."]}, "run_times": ["relaxations with the learned potential PET-MAD and D3(BJ) (120 atoms): 31 s on 8 vCPUs (AMD EPYC).", "search for the step's paths with the learned potential PET-MAD and D3(BJ) (128 atoms): 4,396 s on 16 vCPUs (AMD EPYC).", "r²SCAN+rVV10 relaxation in our DFT code, with the learned potential PET-MAD choosing the steps, 4 runs (120 to 128 atoms): 112 to 351 s each on 16 vCPUs (AMD EPYC, Intel Xeon).", "r²SCAN+rVV10 single point in our DFT code, with a search for lower electronic states, 14 runs (120 to 128 atoms): 570 to 3,212 s each on 16 vCPUs (AMD EPYC, AMD EPYC 9755, Intel Xeon).", "r²SCAN+rVV10 relaxation of a molecule in our DFT code, with the learned potential PET-MAD choosing the steps (8 atoms): 36 s on 8 vCPUs (Intel Xeon).", "r²SCAN+rVV10 single point of a molecule in our DFT code, with a search for lower electronic states (8 atoms): 42 s on 8 vCPUs (Intel Xeon).", "r²SCAN+rVV10 search for saddles and their ends in our DFT code, with the learned potential PET-MAD choosing the steps, 2 runs (128 atoms): 3,559 to 23,441 s each on 16 vCPUs (AMD EPYC).", "rev-vdW-DF2 single point of a molecule in our DFT code, with a search for lower electronic states (8 atoms): 16 s on 8 vCPUs (AMD EPYC).", "RPBE single point of a molecule in our DFT code, with a search for lower electronic states (8 atoms): 9 s on 8 vCPUs (AMD EPYC).", "HSE06-D3(BJ) single point of a molecule in our DFT code, with a search for lower electronic states (8 atoms): 18 s on 8 vCPUs (AMD EPYC).", "rev-vdW-DF2 single point in our DFT code, with a search for lower electronic states (120 atoms): 359 s on 16 vCPUs (AMD EPYC).", "RPBE single point in our DFT code, with a search for lower electronic states (120 atoms): 846 s on 16 vCPUs (Intel Xeon).", "HSE06-D3(BJ) single point in our DFT code, with a search for lower electronic states (120 atoms): 36 s on one H100.", "rev-vdW-DF2 single points on 4 structures in our DFT code, with a search for lower electronic states (128 atoms): 2,359 s on 16 vCPUs (AMD EPYC).", "RPBE single points on 4 structures in our DFT code, with a search for lower electronic states (128 atoms): 1,516 s on 16 vCPUs (AMD EPYC).", "HSE06-D3(BJ) single points on 4 structures in our DFT code, with a search for lower electronic states (128 atoms): 143 s on one H100.", "r²SCAN+rVV10 force constants by finite differences in our DFT code, 5 runs (120 to 128 atoms): 1,024 to 4,763 s each on 16 vCPUs (AMD EPYC).", "r²SCAN+rVV10 force constants by finite differences in our DFT code (8 atoms): 114 s on 8 vCPUs (AMD EPYC)."]}